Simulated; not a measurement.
{"formula": "RbCeCoF6", "space_group": "Imma", "property": "effective masses", "method": {"name": "r²SCAN+U without spin–orbit coupling or phonons, as the bare bands' conductivity masses, averaged over each edge's carriers at 300 K", "program": "The DFT code and BoltzTraP2 26.3.1"}, "notes": ["A carrier's mass is the harmonic mean over directions.", "The distance to the next band is the least at one k-point, among the states within 0.1 eV of the edge.", "The masses are averaged over magnetic domains.", "The moments are held in their order, which a real crystal may have lost at 300 K. Another order, even of nearly the same energy, can halve or double a heavy mass.", "Values are capped at 50 mₑ. A heavier mass is only rough, and the interpolation's noise can make it far too light.", "These masses can depend strongly on the U, and with the same U two codes differed by a quarter in one of our tests. Real carriers in such a crystal may hop as small polarons, which are left out.", "Coordinates of k are in the reciprocal axes of the conventional cell.", "The remaining notes are on the crystal's structure and ground state.", "In our tests on five chlorides and bromides, the gap in r²SCAN with a U was up to 1.5 eV too narrow. We have tested no fluoride, whose gap may be several eV too narrow.", "r²SCAN+U can choose the wrong magnetic order, or give one to a crystal that really has none."], "caution": "Some of these results are doubtful; see the notes after them.", "structure": {"cell": {"a": 7.341, "b": 7.896, "c": 10.307}, "sites": [["Rb", "4e", 0, 0.25, 0.583], ["Ce", "4a", 0, 0, 0], ["Co", "4c", 0.25, 0.25, 0.25], ["F", "4e", 0, 0.25, 0.1577], ["F", "4e", 0, 0.25, 0.8778], ["F", "16j", 0.2251, 0.0645, 0.3839]], "relaxed_in": "r²SCAN+U (U = 1 eV on Ce and 2.3 eV on Co)", "starting_structure": "a calculated one from the Alexandria database"}, "values": {"electron_mass_mₑ": "over 50", "electron_masses_by_direction_mₑ": {"along a": "over 50", "along b": "over 50", "along c": "over 50"}, "electron_density_of_states_mass_mₑ": 38, "effective_density_of_conduction_states_at_300_K_per_cm3": 5.8e+21, "conduction_bottom_at": "zone-boundary point k = (0.5, 0, 0.5)", "distance_to_the_next_conduction_band_of_its_spin_eV": 0.05, "hole_mass_mₑ": "over 50", "hole_masses_by_direction_mₑ": {"along c": "over 50", "along a": "over 50", "along b": "over 50"}, "hole_density_of_states_mass_mₑ": 39, "effective_density_of_valence_states_at_300_K_per_cm3": 6.2e+21, "valence_top_at": "zone-boundary point k = (0.5, 0, 0.5)", "distance_to_the_next_valence_band_of_its_spin_eV": 1.57}, "ground_state": {"method": "r²SCAN+U", "program": "dft", "energy_above_hull_meV_per_atom": 85, "magnetic_order": "antiferromagnetic", "kind_of_order_is_decided_in_this_method": false}, "notes_on_the_results": {"notes": ["The conduction band comes within 0.02 eV of its bottom at the zone-boundary point k = (0.5, 0.5, 0) too.", "Electrons, whose edge lies at the zone-boundary point k = (0.5, 0, 0.5): 330 mₑ along a, 5100 along b and 7000 along c, with a harmonic mean of 890. Their band comes within 0.02 eV of that edge at the zone-boundary point k = (0.5, 0.5, 0), where the gap counts as direct. Their density-of-states mass, with all bands and valleys, is 37.6 mₑ. At the edge's own wavevector, the next band of its spin lies 0.08 eV higher. Among the states within 0.1 eV of the edge, that vertical distance falls to about 0.05 eV.", "The valence band comes within 0.02 eV of its top at the zone-boundary point k = (0.5, 0.5, 0) too.", "Holes, whose edge lies at the zone-boundary point k = (0.5, 0, 0.5): 4500 mₑ along c, 6400 along a and 7500 along b, with a harmonic mean of 5900. Their band comes within 0.02 eV of that edge at the zone-boundary point k = (0.5, 0.5, 0), where the gap counts as direct. Their density-of-states mass, with all bands and valleys, is 39.3 mₑ. At the edge's own wavevector, the next band of its spin lies 1.64 eV lower. Among the states within 0.1 eV of the edge, that vertical distance falls to about 1.57 eV.", "HSE06 puts the conduction bottom at Γ, so the electrons' masses may differ from these.", "HSE06 puts the valence top at Γ, so the holes' masses may differ from these.", "The gap of these bands, 2.15 eV, is well under HSE06's, 4.39, but HSE06 can overstate the gaps of such compounds, so either may be the nearer.", "The conduction band may be cerium's 4f, which r²SCAN misplaces.", "The remaining notes are on the crystal's structure and ground state.", "The magnetic order is undecided, since the lowest states are too close to rank with confidence."], "on_the_method": {"known_error": "We have no test on magnets or on bands as narrow as its electrons' and holes', whose masses depend strongly on the functional and the U, and whose real carriers often hop as small polarons."}}, "run_times": {"this_property": ["r²SCAN+U single point with band energies, 5 runs (18 atoms, 5×5×5 k-mesh, spin-polarised): from 99 s (bands at 1 k-point) to 3.2 min (bands at 320 k-points) on 16 vCPUs (Intel Xeon), summing to 12 min.", "BoltzTraP2, band interpolation and Boltzmann transport (18 atoms, 10 bands, 98 irreducible k-points): 4 s on 4 vCPUs (AMD EPYC).", "Together these used 3.3 vCPU-hours."]}}